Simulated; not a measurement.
{"formula": "Cu3AsSeS3", "space_group": "Cm", "property": "plasma frequency and Fermi velocity", "method": {"name": "r²SCAN", "program": "The DFT code and BoltzTraP2 26.3.1", "known_error": "In our tests on 28 metals, its plasma frequencies missed the measured ones by 13% in the median and were mostly too high, most of all in the magnets Fe and FeSn, at 1.7 and 2.6 times the measured."}, "notes": ["BoltzTraP2 interpolated the bands from 2857 irreducible k-points. The sums over the Fermi surface are at 300 K, without spin–orbit coupling. The plasma frequency is Drude's, unscreened. All electrons are taken to have one mean free path λ, which isn't calculated. Correlations that make electrons heavier are left out.", "The remaining notes are on the crystal's structure and ground state.", "r²SCAN puts Cu's and Ag's filled d levels too high, so such a compound's gap is typically 0.6 to 1.1 eV too narrow, and can close."], "caution": "Some of these results are doubtful; see the notes after them.", "structure": {"cell": {"a": 7.575, "b": 7.509, "c": 6.509, "beta": 125.25}, "sites": [["Cu", "2a", 0, 0, 0], ["Cu", "4b", 0.0046, 0.2646, 0.5262], ["As", "2a", 0.4894, 0, 0.0105], ["Se", "2a", 0.8767, 0, 0.2711], ["S", "2a", 0.3696, 0, 0.26], ["S", "4b", 0.3698, 0.2468, 0.7586]], "relaxed_in": "r²SCAN", "starting_structure": "a calculated one from the Open Quantum Materials Database"}, "values": {"plasma_frequency_eV": 0.81, "rms_fermi_velocity_1e5_m_per_s": 2.36, "resistivity_times_mean_free_path_1e-16_ohm_m2": 189, "lowest_plasma_frequency_eV": 0.77, "highest_plasma_frequency_eV": 0.84, "resistivity_times_mean_free_path_along_best_axis_1e-16_ohm_m2": 177, "resistivity_times_mean_free_path_along_worst_axis_1e-16_ohm_m2": 219}, "ground_state": {"method": "r²SCAN", "program": "dft", "energy_above_hull_meV_per_atom": 33, "magnetic_order": "none"}, "notes_on_the_results": {"notes": ["The plasma frequency is 0.84 eV at 6° from the normal to the bc plane, 0.83 along b and 0.77 at 6° from c, with a root mean square of 0.81.", "The resistivity times λ is 177 × 10⁻¹⁶ Ω m² at 15° from the normal to the bc plane, 178 along b and 219 at 15° from c, with a harmonic mean of 189.", "In this method it has few carriers, whose number rests on a slight overlap of the bands, so these figures are only rough."]}, "run_times": {"this_property": ["r²SCAN single point with band energies, 8 runs (8 atoms, 288 k-points): from 12 s (bands at 130 k-points) to 44 s (bands at 1,429 k-points) on 16 vCPUs (AMD EPYC), summing to 3.5 min.", "BoltzTraP2, band interpolation and Boltzmann transport, 4 runs (8 atoms, 4 bands): from 3 s (130 irreducible k-points) to 58 s (2,857 irreducible k-points) on 4 vCPUs (AMD EPYC), summing to 71 s.", "Together these used 61 vCPU-minutes."]}}